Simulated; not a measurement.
{"formula": "TiAl28", "space_group": "I-43m", "property": "optical response and colour of a metal", "method": {"name": "r²SCAN", "program": "dft", "known_error": "In our tests on 21 metals, its reflectance near 633 nm missed the measured one by 4 percentage points in the median, but by 19 to 28 in copper, TiN and AuAl₂, and in an earlier test by 38 in VN."}, "notes": ["The spectrum is that of independent particles, without local fields or spin–orbit coupling. The free electrons' damping isn't calculated, but taken as 0.1 eV. The transitions between bands are smeared by 0.1 eV, and their lifetimes, which would smooth peaks and dips, are left out.", "A reflectance is a flat surface's at normal incidence, and the colour is that of its mirror reflection in daylight. They and ε are means over polarisations. The film is free-standing and has that mean ε, and the sunlight is AM1.5G. The sphere is far smaller than the wavelength, and a value for a range is a mean over photon energy.", "The lowest plasmon is taken as the first energy at which ε₁ rises through zero with an ε₂ under 2, or under 5 if that zero is sharp. The strongest peak of energy loss can lie far higher. Over 8 eV ε₁ often grazes zero, so the plasmon can be many eV wide, and another zero could have counted. Its energy hasn't been tested against measurement."], "values": {"unscreened_plasma_energy_of_free_electrons_eV": 4.93, "lowest_plasmon_eV": 15.97, "interband_onset_eV": null, "reflectance_percent": {"450 nm": 88, "550 nm": 87, "633 nm": 87, "650 nm": 87}, "permittivity_at_633_nm": {"ε1": -52, "ε2": 32}, "interband_ε2": {"0.5 eV": 360, "0.75 eV": 213, "1 eV": 131, "1.25 eV": 88, "1.5 eV": 60, "2 eV": 30, "3 eV": 9.5, "5 eV": 2.0}, "plasmonic_quality_−ε1/ε2_at_633_nm": 1.6, "colour_CIELAB": {"L*": 95, "a*": 0, "b*": -1, "C*": 1}, "sunlight_absorbed_by_an_opaque_piece_percent": 12, "daylight_through_a_10_nm_film_percent": 7, "absorption_of_a_small_sphere_in_water_um2_per_um3": {"400 to 700 nm": 3.3, "700 to 1350 nm": 0.9}, "mean_interband_ε2_from_800_to_2500_nm": 153}, "structure": {"cell": {"a": 9.804}, "sites": [["Ti", "2a", 0, 0, 0], ["Al", "8c", 0.1718, 0.1718, 0.1718], ["Al", "24g", 0.0931, 0.0931, 0.7165], ["Al", "24g", 0.1389, 0.1389, 0.4514]], "relaxed_in": "r²SCAN", "starting_structure": "a calculated one from the Open Quantum Materials Database"}, "ground_state": {"method": "r²SCAN", "program": "dft", "energy_above_hull_meV_per_atom": 90, "magnetic_order": "none"}, "notes_on_the_results": {"notes": ["With the transitions between bands, the lowest plasmon lies at 15.97 eV, where the mean ε₁ rises through zero and ε₂, with the free electrons' part, is 0.05.", "The mean ε₂ of the transitions between bands is already over 1 at 0.3 eV, the lowest energy that is looked at, so no onset is given. A clear window, in which it stays under 1 just above the plasmon, is looked for only where the plasmon lies under 5 eV.", "The absorption of a small sphere of it in water has no strong, clear peak between 0.5 and 5 eV, but rises to 28 μm² per μm³ by 5 eV. The sphere's plasmon needs ε₁ near −3.5 and a small ε₂."]}, "run_times": {"this_property": ["r²SCAN single point with independent-particle optics (29 atoms, 5×5×5 k-mesh, 196 bands, k·p interpolation between the k-points): 2.1 min on 4 vCPUs (Intel Xeon)."]}}